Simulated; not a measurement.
{"material": "amorphous SiO₂/largely crystalline HfO₂ with an oxide layer of 75% Ti and 25% Lu", "family": "dipole layers between amorphous silica and largely crystalline hafnia", "design": {"dopant": "Ti", "codopant": "Lu", "share": 25}, "added_cations_1e14_per_cm2": {"Lu": 1.81, "Ti": 5.44}, "method": "Learned potentials made this structure. NEP89 quenched the two films, and PET-MAD relaxed them, and then, with every mass set to 25 u, melted the middle of the stack at 5000 K, held it at 3200 K for 4.5 ps, cooled it to 1400 K in 9 ps and then to 100 K, and relaxed it. r²SCAN at 500 eV (PAW, Γ point, dipole correction) then relaxed it for up to 12 steps, towards 0.12 eV/Å. Atoms tagged 0 stayed where the potentials put them, and those tagged 2 moved as one body. The undoped stacks' and crystalline oxides' values were calculated beforehand in the DFT code, with the same PAW files. A threshold shift is the vacuum step of a blank, which is the same stack with a layer of HfO₂, less this stack's.", "check_against_measurements": "This method missed its check: for six elements, differences between mean shifts were 0.32 V off, where 0.25 was allowed and predicting no change gives 0.44. That supports a large change's direction, and not its size. The other quantities are unchecked. No measured shift was compared for Lu. Measured with Ti alone, in other stacks: about +0.25 V for 1 nm of its oxide (Maeng et al., Applied Physics Letters 96, 082905, 2010).", "limits": "There is no silicon channel, gate metal or fixed charge, and the layer was put at the interface by hand. The potentials have no explicit long-range electrostatics. PET-MAD's energies favour large dipoles more than r²SCAN's do, so it probably exaggerates differences between layers. The slab's free faces can set its gap. The melt's height is fixed by an assumed volume for each oxide, which the added thickness mostly repeats.", "note": "This is one small glass. Its step scatters from glass to glass by 0.6 to 1.2 V, depending on the layer, so only the mean of many is a prediction. A state's shares are as the DFT code divides it among the atoms, and another division would give other shares.", "zero_of_the_shifts": "The blank only adds HfO₂ to HfO₂, which should shift nothing, yet its vacuum step lies 0.26 ± 0.05 V from that of the stack with no layer, for an unknown cause. So the zero of these shifts is unsure by about that much, and those from the blank were mostly more negative than the measured ones. This layer's mean shift is negative from the blank and positive from the stack with no layer, so the calculation doesn't show which way it moves a threshold.", "threshold_shift_of_all_cells_V": {"mean": -0.099, "standard_error": 0.064, "cells": 126, "mean_from_the_stack_with_no_layer": 0.167}, "r2SCAN": {"vacuum_step_hafnia_less_silica_eV": -1.028, "slab_gap_eV": 2.798, "highest_filled_state_shares": {"O": 0.95, "Si": 0.0, "Hf": 0.04, "Lu": 0.0, "Ti": 0.0}, "lowest_empty_state_shares": {"O": 0.18, "Si": 0.0, "Hf": 0.02, "Lu": 0.0, "Ti": 0.8}, "threshold_shift_V": 0.052, "largest_force_left_eV_per_angstrom": 0.101, "dopants": {"Lu": {"effective_coordination_number": 5.51, "oxygen_bond_angstrom": 2.242, "share_of_its_oxygens_on_Si": 0.29, "share_of_its_oxygens_on_Hf": 0.57}, "Ti": {"effective_coordination_number": 4.97, "oxygen_bond_angstrom": 1.927, "share_of_its_oxygens_on_Si": 0.19, "share_of_its_oxygens_on_Hf": 0.7}}, "Si_O_Si_bridges": 43, "oxygens_on_one_Si": 10, "O_O_bonds": 0}, "structure_from_the_learned_potentials": {"cell_angstrom": [10.5, 10.5, 29.0], "elements": "O O O O O O Si O Si Si Si O O O O O Si Si Si O O O O O O Si Si Si O O O Si O O O O Si O O O O Si O O O O Si Si O O Si Si O O Si O O O O O Si Si Si Si O O O Si O O O Si O O Hf O O Hf O Hf O O O Hf O Hf O O O O Hf O Hf Hf Hf Hf O O O O O O Hf O O O Hf O Hf O O O O Hf O O Hf Hf O O O Hf O O Hf O Hf O O O Hf Hf O O O Hf Hf O O O O Hf O O O O Lu O O Lu O Ti O O Ti O O Ti Ti O O Ti O O O Ti O", "tags": "10111001101101000101001001100010000101111001000010001111001111100101010121112212222122111221211121121122211112112222121221122112211122122111222111111111111111111111111", "positions_angstrom": [[7.768, 2.627, 9.803], [5.072, 6.774, 6.512], [5.738, 5.694, 9.743], [7.868, 4.263, 11.723], [0.95, 8.108, 12.078], [7.881, 7.636, 6.175], [1.552, 8.604, 6.517], [5.532, 8.233, 10.528], [4.149, 5.426, 9.817], [4.148, 9.952, 6.35], [7.926, 10.432, 11.708], [3.583, 6.594, 10.885], [2.979, 3.093, 6.419], [3.827, 1.047, 10.403], [3.766, 5.393, 8.242], [9.77, 1.144, 8.606], [4.413, 2.364, 6.65], [5.19, 9.791, 13.327], [8.202, 1.289, 9.01], [3.662, 4.164, 10.658], [1.189, 4.68, 8.001], [5.832, 3.13, 6.342], [1.467, 0.208, 12.395], [2.469, 7.542, 7.382], [9.342, 5.638, 5.454], [0.749, 6.573, 11.6], [4.1, 8.104, 11.258], [9.357, 4.074, 5.9], [6.7, 7.83, 8.366], [0.802, 9.751, 7.381], [1.05, 6.524, 9.998], [0.252, 5.694, 8.862], [4.373, 0.968, 5.802], [9.897, 6.681, 7.861], [2.63, 5.498, 5.919], [7.842, 6.757, 10.498], [3.447, 0.871, 8.804], [6.558, 10.021, 12.525], [0.621, 9.873, 9.985], [5.783, 2.485, 11.63], [9.699, 6.207, 12.005], [7.42, 2.819, 6.622], [1.883, 1.278, 8.62], [2.57, 4.86, 14.574], [0.444, 3.66, 5.812], [4.423, 2.023, 8.239], [1.805, 4.212, 6.544], [0.62, 0.262, 8.62], [5.185, 9.784, 14.941], [3.784, 10.035, 7.942], [9.432, 7.019, 6.321], [6.34, 7.835, 6.789], [4.417, 8.439, 12.822], [9.63, 4.89, 9.765], [6.466, 7.14, 9.786], [1.914, 10.014, 15.335], [8.34, 2.939, 5.214], [7.462, 1.465, 7.556], [7.099, 8.965, 16.712], [2.938, 9.09, 10.763], [4.318, 1.783, 11.759], [8.682, 5.455, 10.962], [2.051, 8.685, 16.181], [3.541, 6.37, 6.967], [8.438, 3.956, 7.298], [7.775, 0.066, 10.04], [2.795, 9.296, 5.644], [7.377, 2.74, 11.369], [5.598, 9.187, 6.224], [8.988, 9.321, 12.122], [0.24, 7.899, 5.778], [1.452, 9.536, 11.345], [7.883, 3.094, 21.768], [6.972, 1.7, 15.847], [5.102, 8.728, 16.597], [0.66, 8.193, 16.81], [7.882, 10.095, 21.768], [4.044, 1.34, 22.265], [9.338, 3.577, 18.072], [1.379, 6.589, 23.36], [7.926, 1.342, 23.725], [10.411, 6.591, 21.966], [10.41, 3.091, 21.968], [7.967, 3.226, 19.657], [2.674, 4.84, 23.736], [1.379, 3.089, 23.36], [1.101, 7.064, 19.202], [1.684, 2.486, 18.087], [9.391, 1.693, 19.974], [7.926, 4.842, 23.723], [6.633, 3.089, 23.354], [3.642, 8.256, 20.113], [9.296, 4.84, 22.252], [2.919, 3.17, 19.654], [0.468, 4.986, 14.724], [10.355, 8.602, 18.583], [0.233, 1.34, 23.781], [3.019, 7.574, 15.426], [5.562, 6.994, 15.66], [5.487, 1.339, 23.786], [8.164, 1.527, 12.141], [4.31, 4.834, 16.309], [1.379, 10.089, 23.361], [0.232, 4.841, 23.782], [2.633, 6.593, 21.779], [6.597, 4.785, 19.57], [0.087, 5.273, 18.446], [1.55, 4.696, 19.644], [10.389, 1.423, 18.273], [10.409, 10.089, 21.969], [9.302, 10.173, 17.864], [9.449, 1.719, 16.484], [5.157, 10.09, 21.973], [6.633, 6.589, 23.354], [2.674, 1.343, 23.737], [5.486, 8.339, 23.786], [5.348, 1.752, 17.149], [9.296, 1.34, 22.253], [1.154, 10.232, 18.976], [2.631, 3.094, 21.777], [7.884, 6.594, 21.767], [7.789, 6.578, 19.633], [6.306, 6.885, 18.247], [2.674, 8.342, 23.734], [4.046, 8.339, 22.263], [9.023, 8.174, 20.084], [8.281, 0.019, 16.139], [5.486, 4.84, 23.785], [7.925, 8.341, 23.722], [9.144, 5.018, 20.098], [3.168, 10.001, 19.284], [2.655, 3.495, 16.311], [0.232, 8.338, 23.782], [5.157, 3.09, 21.973], [1.499, 5.38, 12.416], [6.633, 10.088, 23.355], [9.297, 8.34, 22.252], [1.007, 4.988, 16.691], [3.649, 1.31, 20.088], [3.802, 1.959, 15.798], [5.158, 6.589, 21.971], [4.044, 4.839, 22.264], [2.631, 10.096, 21.778], [3.977, 4.879, 20.175], [4.577, 5.524, 13.256], [3.112, 8.979, 17.453], [2.268, 1.113, 14.109], [7.938, 7.349, 14.183], [4.919, 0.004, 17.949], [7.616, 6.637, 16.157], [6.944, 2.234, 18.349], [2.798, 6.464, 19.742], [3.761, 6.324, 18.226], [9.289, 9.612, 14.795], [9.359, 8.169, 13.649], [9.086, 6.681, 17.967], [4.309, 3.271, 18.146], [8.179, 3.254, 16.454], [5.291, 5.223, 18.151], [1.274, 2.827, 14.992], [3.295, 2.751, 12.634], [3.245, 4.63, 12.478], [0.043, 6.841, 14.447], [4.288, 0.598, 12.929], [6.877, 4.578, 16.871], [4.056, 6.088, 14.982], [9.05, 4.375, 15.322]]}, "structure_after_r2SCAN": {"cell_angstrom": [10.5, 10.5, 29.0], "elements": "O O O O O O Si O Si Si Si O O O O O Si Si Si O O O O O O Si Si Si O O O Si O O O O Si O O O O Si O O O O Si Si O O Si Si O O Si O O O O O Si Si Si Si O O O Si O O O Si O O Hf O O Hf O Hf O O O Hf O Hf O O O O Hf O Hf Hf Hf Hf O O O O O O Hf O O O Hf O Hf O O O O Hf O O Hf Hf O O O Hf O O Hf O Hf O O O Hf Hf O O O Hf Hf O O O O Hf O O O O Lu O O Lu O Ti O O Ti O O Ti Ti O O Ti O O O Ti O", "tags": "10111001101101000101001001100010000101111001000010001111001111100101010121112212222122111221211121121122211112112222121221122112211122122111222111111111111111111111111", "positions_angstrom": [[7.839, 2.649, 9.79], [5.072, 6.774, 6.512], [5.788, 5.679, 9.703], [7.941, 4.252, 11.744], [0.993, 8.086, 12.066], [7.881, 7.636, 6.175], [1.552, 8.604, 6.517], [5.589, 8.213, 10.525], [4.202, 5.406, 9.797], [4.148, 9.952, 6.35], [8.018, 10.426, 11.642], [3.652, 6.559, 10.897], [2.979, 3.093, 6.419], [3.89, 0.99, 10.388], [3.766, 5.393, 8.242], [9.77, 1.144, 8.606], [4.413, 2.364, 6.65], [5.379, 9.714, 13.358], [8.202, 1.289, 9.01], [3.722, 4.12, 10.59], [1.189, 4.68, 8.001], [5.832, 3.13, 6.342], [1.528, 0.215, 12.32], [2.469, 7.542, 7.382], [9.342, 5.638, 5.454], [0.842, 6.54, 11.564], [4.183, 8.072, 11.287], [9.357, 4.074, 5.9], [6.7, 7.83, 8.366], [0.802, 9.751, 7.381], [1.106, 6.51, 9.966], [0.252, 5.694, 8.862], [4.373, 0.968, 5.802], [9.897, 6.681, 7.861], [2.63, 5.498, 5.919], [7.888, 6.742, 10.506], [3.447, 0.871, 8.804], [6.713, 9.954, 12.487], [0.688, 9.829, 9.948], [5.896, 2.43, 11.584], [9.798, 6.179, 11.972], [7.42, 2.819, 6.622], [1.883, 1.278, 8.62], [2.951, 4.842, 14.361], [0.444, 3.66, 5.812], [4.423, 2.023, 8.239], [1.805, 4.212, 6.544], [0.62, 0.262, 8.62], [5.525, 9.67, 14.951], [3.784, 10.035, 7.942], [9.432, 7.019, 6.321], [6.34, 7.835, 6.789], [4.557, 8.377, 12.842], [9.654, 4.876, 9.759], [6.516, 7.122, 9.783], [2.408, 9.949, 15.089], [8.34, 2.939, 5.214], [7.462, 1.465, 7.556], [7.651, 8.96, 16.483], [3.003, 9.037, 10.799], [4.457, 1.701, 11.726], [8.733, 5.448, 10.97], [2.562, 8.653, 15.972], [3.541, 6.37, 6.967], [8.438, 3.956, 7.298], [7.744, 0.071, 10.0], [2.795, 9.296, 5.644], [7.478, 2.728, 11.362], [5.598, 9.187, 6.224], [9.169, 9.371, 11.922], [0.24, 7.899, 5.778], [1.511, 9.515, 11.309], [8.445, 3.183, 21.461], [7.364, 1.705, 15.586], [5.702, 8.55, 16.666], [1.136, 8.23, 16.577], [8.444, 10.184, 21.462], [4.606, 1.43, 21.958], [9.822, 3.652, 17.79], [1.941, 6.679, 23.053], [8.488, 1.432, 23.418], [10.973, 6.681, 21.659], [10.972, 3.18, 21.661], [8.48, 3.314, 19.357], [3.236, 4.929, 23.429], [1.941, 3.179, 23.054], [1.64, 7.164, 18.936], [2.166, 2.58, 17.865], [9.903, 1.776, 19.685], [8.488, 4.931, 23.416], [7.195, 3.178, 23.048], [4.218, 8.335, 19.82], [9.858, 4.93, 21.946], [3.46, 3.255, 19.374], [0.806, 5.031, 14.556], [10.898, 8.72, 18.322], [0.795, 1.429, 23.474], [3.334, 7.418, 15.219], [6.034, 6.941, 15.465], [6.049, 1.428, 23.479], [8.284, 1.511, 12.101], [4.718, 4.824, 16.067], [1.941, 10.178, 23.054], [0.794, 4.93, 23.475], [3.195, 6.683, 21.472], [7.142, 4.885, 19.244], [0.593, 5.372, 18.225], [2.126, 4.82, 19.359], [10.867, 1.509, 17.988], [10.971, 10.179, 21.662], [9.806, 10.256, 17.598], [9.849, 1.787, 16.224], [5.719, 10.179, 21.666], [7.195, 6.678, 23.047], [3.236, 1.432, 23.43], [6.048, 8.428, 23.479], [5.77, 1.718, 16.898], [9.858, 1.43, 21.946], [1.665, 10.344, 18.696], [3.193, 3.184, 21.471], [8.446, 6.683, 21.461], [8.306, 6.688, 19.333], [6.786, 7.05, 18.006], [3.236, 8.432, 23.428], [4.608, 8.429, 21.956], [9.561, 8.252, 19.792], [8.712, 0.053, 15.913], [6.048, 4.929, 23.479], [8.487, 8.431, 23.416], [9.671, 5.092, 19.819], [3.682, 10.08, 19.037], [3.058, 3.522, 16.087], [0.794, 8.428, 23.476], [5.719, 3.179, 21.666], [1.621, 5.403, 12.42], [7.195, 10.178, 23.048], [9.859, 8.429, 21.946], [1.457, 5.056, 16.472], [4.183, 1.4, 19.803], [4.173, 1.945, 15.647], [5.72, 6.678, 21.664], [4.606, 4.929, 21.958], [3.193, 10.185, 21.472], [4.54, 4.984, 19.844], [4.921, 5.434, 13.019], [3.618, 8.996, 17.219], [2.446, 1.128, 13.962], [8.102, 7.561, 13.875], [5.452, -0.006, 17.812], [8.234, 6.591, 15.776], [7.457, 2.33, 18.013], [3.341, 6.555, 19.438], [4.34, 6.478, 17.9], [9.726, 9.708, 14.546], [9.608, 8.254, 13.432], [9.577, 6.722, 17.684], [4.868, 3.311, 17.908], [8.562, 3.241, 16.229], [5.796, 5.26, 17.846], [1.58, 2.877, 14.876], [3.474, 2.703, 12.584], [3.456, 4.611, 12.435], [0.031, 6.817, 14.477], [4.459, 0.513, 12.895], [7.307, 4.677, 16.617], [4.525, 6.101, 14.763], [9.4, 4.392, 15.084]]}, "run_times": ["melt and quench of 2 cells with the learned potential PET-MAD, 64 runs (167 atoms): 2,076 to 5,847 s each on 4 vCPUs (AMD EPYC, Intel Xeon).", "r²SCAN relaxation, 128 runs (167 atoms): 122 to 1,165 s each on 16 vCPUs (AMD EPYC, Intel Xeon).", "HSE06 single point, 4 runs (167 atoms): 754 to 1,381 s each on 16 vCPUs (Intel Xeon)."]}